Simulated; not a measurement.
{"material": "5 layers of H-MoTe₂, stacked as AbA BcB AbA BcB AbA", "series": ["5 layers of H-MoTe₂: the stacking changes", "H-MoTe₂ in alternating (ABA) stacking: the number of layers changes"], "method": "Plane-wave PAW DFT in VASP, with static nuclei and a dipole correction, for a free-standing stack. It's relaxed in r²SCAN+rVV10 at 380 eV and 12×12 k-points, and again in each of rev-vdW-DF2, optB86b-vdW and LDA, on that method's own lattice. The lattice is the lone layer's. HSE06-D3(BJ) gives single points on the r²SCAN+rVV10 structures, at 350 eV and 6×6 k-points. Levels are generalised Kohn–Sham ones, on the mesh and the lines of symmetry, or for HSE06 on its mesh and at the main method's edges and valleys. Spin–orbit coupling is left out unless it's named, and starts with spin were tried in r²SCAN+rVV10. Each layer's type of structure is assumed, and it may never have been made in that form. The stacking is chosen, and keeps its threefold symmetry. It needn't be the lowest. The FFT grids are set by hand, so that compared runs share them, and VASP warns wherever one is under its accurate size.", "definitions": "A stacking's letters are its planes' sites from the bottom, with capitals for the anions and a space between layers. Two layers are parallel if the sites run the same way from the first plane of each to its second. The binding energy is against the layers alone on the same lattice, per area of one interface, and a spacing is between the facing planes of atoms. The potential's step is the electrostatic potential in the vacuum above less that below, and so is positive where the dipole points up. An electron's vacuum level is that much higher below than above. The polarisation is the dipole per area, which is ε₀ times the step. The moved electrons are those that cross the middle of a gap as the layers are put together.", "known_errors": ["Against measurements, r²SCAN+rVV10's mean absolute error, as a share of their mean, is 16% for the steps of BN's and four dichalcogenides' parallel stacks of 2 to 6 layers (chiefly Wang et al., arXiv:2108.07659, and Cao et al., arXiv:2407.20303; 14 values, mostly too low; 18% in changes between like cases, with 13 of 16 the right way; mark met); 0.3% for hexagonal layers' lattice constants, against their bulk crystals' (11 values, mostly too high; 2.2% in changes between like cases, with 53 of 53 the right way; mark met); 1.6% for the distances between layers' middles, against their bulk crystals' (13 values, mostly too high; 3.4% in changes between like cases, with 67 of 67 the right way; mark met). The marks are our own, and were set beforehand.", "r²SCAN+rVV10's steps are 10% off measured ones in bilayers and 20% in thicker stacks, for BN and dichalcogenides. It puts MoS₂'s above those of WS₂, MoSe₂ and WSe₂, where the one study of all four puts it lowest.", "The LDA has no long-range dispersion. Its binding energies in an early sample of bilayers differ from r²SCAN+rVV10's by 34% (144 cases, mostly below, and 50% at worst).", "Band edges and gaps weren't checked against measurements. These methods' gaps, HSE06's included, are usually under a free layer's quasiparticle gap."], "layers": [{"layer": "H-MoTe₂", "structure": "trigonal prismatic (H)", "r²SCAN+rVV10": {"own_lattice_constant_A": 3.536, "strain_percent": 0.0, "size_of_its_own_step_V": 0.0}}], "each_layer_against_the_one_below": ["parallel", "parallel", "parallel", "parallel"], "lattice_constant_A": {"r²SCAN+rVV10": 3.536, "LDA": 3.465}, "spacings_from_the_bottom_A": {"r²SCAN+rVV10": [3.568, 3.562, 3.562, 3.568], "LDA": [3.331, 3.343, 3.343, 3.331]}, "potential's_step_mV": {"r²SCAN+rVV10": 0.0, "LDA": 0.0, "HSE06-D3(BJ)": 0.0}, "methods_agree_on_its_sign": "too small to tell", "polarisation_pC_per_m": {"r²SCAN+rVV10": 0.0, "LDA": 0.0, "HSE06-D3(BJ)": 0.0}, "rise_of_the_mean_potential_at_the_atoms_from_each_layer_to_the_next_mV": {"r²SCAN+rVV10": [-41.8, 48.1, -48.1, 41.8], "LDA": [-48.8, 58.5, -58.5, 48.8], "HSE06": [-41.0, 48.9, -48.9, 41.0]}, "electrons_moved_up_across_each_gap_1e12_per_cm2": {"r²SCAN+rVV10": [1.43, -1.59, 1.59, -1.43]}, "gap_eV": {"r²SCAN+rVV10": 1.003, "LDA": 0.776, "HSE06": 1.336}, "valence_and_conduction_edges_against_the_vacuum_above_eV": {"r²SCAN+rVV10": [-4.96, -3.957], "LDA": [-4.96, -4.184], "HSE06": [-5.111, -3.775]}, "their_places": {"r²SCAN+rVV10": ["Γ, with 6%, 27%, 35%, 27% and 6% on the layers from the bottom", "0.60 of the way from Γ to K, with 9%, 22%, 38%, 22% and 9% on the layers from the bottom"], "HSE06": ["Γ, with 5%, 27%, 36%, 27% and 5% on the layers from the bottom", "0.60 of the way from Γ to K, with 9%, 22%, 38%, 22% and 9% on the layers from the bottom"]}, "r²SCAN+rVV10_structure": {"cell_A": [[3.0624, -1.7681, 0.0], [3.0624, 1.7681, 0.0], [0.0, 0.0, 45.0]], "fractional_positions": {"Te": "0.0000 0.0000 0.1417; 0.0000 0.0000 0.2217; 0.3333 0.3333 0.3009; 0.3333 0.3333 0.3809; 0.0000 0.0000 0.4600; 0.0000 0.0000 0.5400; 0.3333 0.3333 0.6191; 0.3333 0.3333 0.6991; 0.0000 0.0000 0.7783; 0.0000 0.0000 0.8583", "Mo": "0.3333 0.3333 0.1817; 0.6667 0.6667 0.3409; 0.3333 0.3333 0.5000; 0.6667 0.6667 0.6591; 0.3333 0.3333 0.8183"}}, "run_times": ["r²SCAN+rVV10 relaxation in VASP, 3 runs (3 atoms): 48 to 163 s each on 8 vCPUs (AMD EPYC, Intel Xeon).", "r²SCAN+rVV10 relaxation in VASP (15 atoms): 1,146 s on 16 vCPUs (AMD EPYC).", "r²SCAN+rVV10 single point and bands in VASP (15 atoms): 343 s on 32 vCPUs (Intel Xeon).", "rev-vdW-DF2 relaxation in VASP, 2 runs (3 atoms): 57 to 74 s each on 8 vCPUs (AMD EPYC).", "rev-vdW-DF2 relaxation in VASP (15 atoms): 578 s on 16 vCPUs (AMD EPYC).", "rev-vdW-DF2 single point and bands in VASP (15 atoms): 248 s on 16 vCPUs (AMD EPYC).", "rev-vdW-DF2 single point and bands with spin–orbit coupling in VASP (15 atoms): 1,224 s on 32 vCPUs (AMD EPYC).", "optB86b-vdW relaxation in VASP, 2 runs (3 atoms): 52 to 81 s each on 8 vCPUs (AMD EPYC).", "optB86b-vdW relaxation in VASP (15 atoms): 1,670 s on 16 vCPUs (AMD EPYC).", "optB86b-vdW single point and bands in VASP (15 atoms): 247 s on 16 vCPUs (AMD EPYC).", "LDA relaxation in VASP, 2 runs (3 atoms): 38 to 40 s each on 8 vCPUs (AMD EPYC).", "LDA relaxation in VASP (15 atoms): 588 s on 16 vCPUs (AMD EPYC).", "LDA single point and bands in VASP (15 atoms): 234 s on 16 vCPUs (AMD EPYC).", "r²SCAN+rVV10 single points with spin in VASP (15 atoms): 1,049 s on 16 vCPUs (AMD EPYC).", "r²SCAN+rVV10 single points of the layers, together and alone, in VASP (15 atoms): 573 s on 16 vCPUs (Intel Xeon).", "HSE06-D3(BJ) single point in VASP (15 atoms): 2,086 s on 32 vCPUs (AMD EPYC)."]}